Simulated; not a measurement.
{"material": "amorphous Zr₇₂Ta₂₈ oxide", "family": "amorphous high-κ oxides", "design": {"base": "Zr", "second": "Ta", "second_percent": 28, "third": null, "third_percent": 0, "fourth": null, "fourth_percent": 0, "nitrogen": 0}, "nominal_atomic_percent": {"O": 68.15, "Ta": 8.92, "Zr": 22.93}, "method": "One cell of this glass, which learned potentials quenched from the melt and DFT then relaxed. One cell's values scatter about the glass's. Springs kept the hot anions from pairing. So fast a quench leaves more disorder than a real glass has, and the composition may really crystallise or unmix. VASP then calculated the cells in r²SCAN+rVV10 at one k-point, without spin. A cell counts as relaxed if no force is over 0.15 eV/Å. A learned potential proposes how the ions follow a strain or a field, and directions in which it slides are pinned. That can leave one cell's modulus a fifth too high. The moduli are Voigt's averages, an upper bound. Neighbours are counted within 1.32 times the cation's usual distance to its three nearest anions, and their means are over the cations. The mean bond length averages each kind of bond's median. The formation energy is from the elements' crystals and molecules, whose runs had their own cutoff and k-meshes, with no correction. The electrons' responses are plain r²SCAN's. The spectrum is of independent electrons on a finer mesh, with the empty bands raised by HSE06's shift. Tauc's line is fitted where α is 30,000 to 200,000 per cm, and no gap is given where it ends well below the cells' lowest transitions. The index is at 633 nm, from ε∞ in a finite field, with that spectrum's dispersion.", "check_against_measurements": {"summary": "Against measurements on dense films and bulk glasses of oxides and oxynitrides, this method's mean error, and its root-mean-square error in a change, were: density 1% low and 5% (45 cases); Young's modulus 18% low and 21% (29 cases); index 1% high and 3% (34 cases); dielectric constant κ 3% low and 37% (76 cases); Tauc gap 13% low and 23% (31 cases, and 1 with no value). Over amorphous materials of all sorts, they were 1% high and 2% for 50 bond lengths, and 1% high and 13% for 53 coordination numbers. No formation energy or thermal conductivity was compared.", "properties": {"density": {"bar": "met", "least_change_taken_as_resolved": "12%"}, "Young's modulus": {"bar": "missed, with an error in a change of 21% (23% among films), against a bar of 11% and 64% for predicting no change", "least_change_taken_as_resolved": "26%"}, "refractive index": {"bar": "missed, with an error in a change of 4.1% among films, against a bar of 3.5% and 19% for predicting no change", "least_change_taken_as_resolved": "7%"}, "dielectric constant κ": {"bar": "missed, with an error in a change of 37% (45% among films), against a bar of 15% and 90% for predicting no change", "least_change_taken_as_resolved": "57%"}, "Tauc gap": {"bar": "missed, with an error in a change of 23%, against a bar of 9% and 39% for predicting no change", "least_change_taken_as_resolved": "26%"}, "mean bond length": {"bar": "missed, with an error in a change of 2.7% among films, against a bar of 2% and 22% for predicting no change", "least_change_taken_as_resolved": "4%"}, "mean coordination number": {"bar": "missed, with an error in a change of 13% (15% among films), against a bar of 10% and 69% for predicting no change", "least_change_taken_as_resolved": "17%"}}}, "known_limit": "In the comparison with measurements, five of nine films with much La or Zr had a calculated κ of 1.6 to 1.8 times the measured one, though two of LaLuO₃ had a third too little. So a rise in κ that comes from adding either may not be real.", "atoms_in_the_cell": {"O": 71, "Ta": 10, "Zr": 23}, "density_g_per_cm3": 6.426, "youngs_modulus_gpa": 97.843, "mean_coordination": 6.485, "mean_bond_length_angstrom": 2.099, "formation_energy_ev_per_atom": -3.434, "static_dielectric_constant": 24.529, "refractive_index": 2.19, "tauc_gap_ev": 4.749, "bulk_modulus_gpa": 118.712, "shear_modulus_gpa": 35.902, "electronic_dielectric_constant": 4.615, "hse06_gap_between_levels_at_gamma_ev": 4.578, "failures": [], "structure_from_the_learned_potential": {"cubic_cell_side_angstrom": 10.954, "positions_angstrom": {"O": [[6.718, 6.221, 8.913], [4.749, 2.735, 4.148], [4.742, 8.599, 6.19], [0.9, 1.247, 0.527], [0.865, 4.892, 8.578], [0.014, 3.662, 10.818], [4.6, 3.115, 6.643], [7.486, 3.589, 10.897], [0.136, 9.894, 9.912], [10.814, 7.726, 2.922], [7.318, 7.623, 6.557], [2.192, 5.845, 10.446], [1.981, 3.062, 3.507], [6.088, 5.517, 3.991], [4.735, 9.323, 1.864], [4.835, 5.262, 0.293], [4.442, 2.73, 9.422], [3.755, 4.946, 4.711], [4.212, 7.85, 10.65], [6.934, 9.359, 0.502], [9.329, 1.56, 0.054], [4.137, 5.722, 8.617], [3.325, 9.242, 4.282], [2.103, 5.176, 1.858], [5.134, 6.076, 6.24], [6.12, 8.763, 9.117], [9.705, 9.094, 5.512], [2.071, 8.076, 1.369], [7.32, 6.663, 0.985], [2.978, 10.395, 0.333], [5.833, 3.364, 1.897], [7.171, 4.584, 6.534], [9.587, 4.192, 6.945], [6.656, 0.67, 9.54], [5.119, 0.779, 0.709], [8.129, 4.8, 2.534], [9.29, 1.616, 5.715], [2.202, 7.081, 4.353], [1.952, 6.04, 6.719], [9.571, 10.202, 1.114], [8.25, 8.561, 2.858], [10.335, 6.806, 6.907], [9.908, 0.34, 3.766], [7.592, 10.334, 4.603], [3.265, 2.545, 1.035], [4.374, 6.585, 2.465], [9.74, 7.55, 0.335], [1.66, 0.45, 5.327], [6.115, 8.239, 4.018], [8.472, 1.726, 2.377], [9.165, 2.019, 8.458], [1.059, 9.011, 6.317], [8.955, 6.792, 4.514], [9.166, 5.612, 9.348], [1.553, 3.245, 6.181], [6.86, 3.136, 8.478], [0.242, 5.34, 4.839], [0.767, 7.46, 9.272], [10.506, 10.828, 7.664], [7.266, 2.85, 4.862], [10.299, 5.333, 1.41], [3.971, 0.595, 6.384], [3.164, 8.127, 8.018], [3.394, 0.828, 3.189], [8.856, 8.182, 8.651], [6.263, 0.721, 3.089], [1.665, 1.544, 8.964], [10.683, 2.686, 2.359], [0.849, 10.335, 2.296], [4.188, 0.052, 9.054], [6.92, 1.241, 6.824]], "Ta": [[3.308, 6.707, 0.837], [5.54, 4.242, 5.342], [10.38, 0.718, 1.887], [8.018, 1.19, 4.128], [2.344, 6.473, 8.512], [4.84, 1.854, 2.251], [0.502, 4.659, 6.715], [7.834, 2.015, 9.847], [8.046, 2.775, 6.783], [7.933, 8.36, 4.899]], "Zr": [[5.199, 1.456, 7.889], [7.631, 7.796, 10.241], [1.416, 3.277, 1.395], [3.068, 1.232, 10.381], [10.868, 0.969, 9.475], [10.647, 8.758, 8.091], [5.461, 4.485, 9.547], [3.011, 2.08, 5.098], [8.479, 6.072, 7.503], [10.836, 5.671, 10.344], [2.886, 9.972, 2.432], [4.42, 7.144, 4.58], [0.192, 7.476, 4.922], [10.734, 10.933, 5.657], [0.189, 8.902, 0.824], [6.565, 9.657, 2.525], [3.06, 9.731, 6.185], [5.032, 9.812, 10.613], [9.143, 3.596, 1.321], [5.272, 7.453, 7.785], [9.077, 6.713, 2.348], [6.116, 5.326, 1.989], [2.028, 5.091, 3.856]]}}, "structure_relaxed_by_dft": {"cubic_cell_side_angstrom": 10.923, "positions_angstrom": {"O": [[6.683, 6.182, 8.874], [4.672, 2.658, 4.185], [4.78, 8.605, 6.183], [0.919, 1.259, 0.474], [0.836, 4.944, 8.581], [10.838, 3.602, 10.727], [4.696, 3.198, 6.747], [7.444, 3.554, 10.904], [0.237, 10.015, 9.738], [10.883, 7.58, 3.104], [7.286, 7.595, 6.584], [2.146, 5.835, 10.416], [1.885, 3.129, 3.497], [6.089, 5.52, 3.996], [4.736, 9.284, 1.825], [4.87, 5.271, 0.276], [4.434, 2.694, 9.447], [3.74, 4.898, 4.663], [4.142, 7.827, 10.533], [6.93, 9.328, 0.495], [9.292, 1.504, 0.032], [4.067, 5.726, 8.601], [3.374, 9.234, 4.272], [2.194, 5.139, 1.796], [5.096, 6.043, 6.241], [6.117, 8.717, 9.103], [9.66, 9.063, 5.611], [2.091, 8.002, 1.392], [7.379, 6.667, 1.018], [2.904, 10.298, 0.299], [5.773, 3.37, 1.97], [7.179, 4.579, 6.494], [9.564, 4.18, 6.96], [6.595, 0.641, 9.525], [5.015, 0.785, 0.688], [8.149, 4.792, 2.549], [9.244, 1.657, 5.617], [2.278, 7.086, 4.45], [1.908, 6.045, 6.718], [9.603, 10.078, 0.933], [8.303, 8.523, 2.893], [10.298, 6.812, 6.958], [9.809, 0.264, 3.676], [7.556, 10.304, 4.606], [3.218, 2.57, 1.063], [4.38, 6.577, 2.461], [9.893, 7.464, 0.428], [1.612, 0.406, 5.212], [6.132, 8.211, 4.008], [8.377, 1.708, 2.323], [9.107, 2.045, 8.426], [1.068, 9.023, 6.319], [8.919, 6.731, 4.585], [9.101, 5.696, 9.387], [1.525, 3.142, 6.243], [6.846, 3.13, 8.464], [0.289, 5.284, 4.869], [0.761, 7.564, 9.329], [10.468, 10.912, 7.579], [7.164, 2.83, 4.845], [10.397, 5.203, 1.497], [3.905, 0.652, 6.369], [3.127, 8.151, 7.941], [3.291, 0.826, 3.134], [8.85, 8.271, 8.693], [6.202, 0.683, 3.046], [1.716, 1.655, 8.908], [10.628, 2.56, 2.327], [0.846, 10.263, 2.188], [4.14, 0.025, 9.015], [6.906, 1.225, 6.817]], "Ta": [[3.345, 6.645, 0.815], [5.505, 4.204, 5.32], [10.327, 0.62, 1.807], [7.936, 1.178, 4.079], [2.299, 6.519, 8.512], [4.765, 1.849, 2.257], [0.516, 4.608, 6.714], [7.779, 1.99, 9.833], [8.011, 2.78, 6.753], [7.927, 8.314, 4.923]], "Zr": [[5.17, 1.448, 7.865], [7.624, 7.756, 10.208], [1.349, 3.276, 1.391], [3.04, 1.22, 10.386], [10.862, 1.138, 9.379], [10.602, 8.842, 8.033], [5.413, 4.459, 9.462], [2.869, 2.039, 5.007], [8.445, 6.048, 7.491], [10.802, 5.667, 10.362], [2.878, 9.868, 2.421], [4.451, 7.121, 4.585], [0.248, 7.425, 5.052], [10.648, 10.923, 5.583], [0.359, 8.921, 0.535], [6.582, 9.589, 2.501], [3.08, 9.713, 6.188], [5.005, 9.78, 10.561], [9.101, 3.537, 1.334], [5.239, 7.439, 7.77], [9.186, 6.684, 2.407], [6.155, 5.322, 1.996], [2.046, 5.175, 3.777]]}}, "run_times": ["melt and quench on the learned potential PET-MAD-S 1.6 (with VASP's single points, to correct its pressure), 6 runs (97 to 104 atoms): 5,310 to 10,799 s each on 4 vCPUs (AMD EPYC).", "r²SCAN+rVV10 relaxation in VASP, 6 runs (97 to 104 atoms): 208 to 1,345 s each on 16 vCPUs (AMD EPYC, Intel Xeon).", "r²SCAN response to a field in VASP, 4 runs (97 to 104 atoms): 1,460 to 1,926 s each on 16 vCPUs (AMD EPYC).", "r²SCAN+rVV10 force constants in VASP, 4 runs (97 to 104 atoms): 426 to 750 s each on 16 vCPUs (AMD EPYC, Intel Xeon).", "r²SCAN+rVV10 elastic constants in VASP, 6 runs (97 to 104 atoms): 705 to 1,353 s each on 16 vCPUs (AMD EPYC).", "HSE06 levels in VASP, 4 runs (97 to 104 atoms): 166 to 321 s each on 16 vCPUs (AMD EPYC, Intel Xeon).", "r²SCAN optical spectrum in VASP, 4 runs (97 to 104 atoms): 562 to 1,155 s each on 16 vCPUs (AMD EPYC, Intel Xeon)."]}